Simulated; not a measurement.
{"formula": "SnSe", "space_group": "Pnma", "property": "electric field gradients and quadrupole couplings", "method": {"name": "r²SCAN+rVV10", "program": "dft", "known_error": "In our tests on 74 crystals, 83 quadrupole couplings of various elements lay typically 10% from the measured ones, and within 25% four times in five, though small ones can be far off."}, "notes": ["The gradients are for atoms at rest. Vzz is the tensor's principal value of largest size.", "Spin–orbit coupling is left out, which can move the gradients at and beside Sn. In our tests it moved some heavy elements' by next to nothing, and Bi's in Bi₂Se₃ by over half."], "caution": "The crystal's structure or ground state is in some doubt; see the notes after the results.", "structure": {"cell": {"a": 11.528, "b": 4.121, "c": 4.576}, "sites": [["Sn", "4c", 0.1179, 0.25, 0.1161], ["Se", "4c", 0.3536, 0.25, 0.0145]], "relaxed_in": "r²SCAN+rVV10", "starting_structure": "a calculated one from the Materials Project"}, "values": {"sites": {"Sn": {"Vzz_1e21_V_per_m2": -11.5, "asymmetry": 0.32}, "Se": {"Vzz_1e21_V_per_m2": -7.29, "asymmetry": 0.02, "Vzz_axis": "at 49° to its shortest bond (to Sn)"}}}, "ground_state": {"method": "r²SCAN+rVV10", "program": "dft", "energy_above_hull_meV_per_atom": 0, "magnetic_order": "none"}, "notes_on_the_results": {"notes": ["By Löwdin's projections, Se's p orbital along the axis of Vzz holds 1.57 electrons, and the two across it 1.46 each on average. These counts move charge from anions to cations, so they compare only between sites with like neighbours, and to about 0.03 electron. So small an imbalance says little about the gradient.", "The remaining notes are on the crystal's structure and ground state.", "At its size, the gap in r²SCAN+rVV10 is typically 20 to 40% too narrow, by our tests, and can be under half the real one."]}, "run_times": {"this_property": ["r²SCAN+rVV10 single point with electric field gradients (8 atoms, 192 k-points): 9 s on 4 vCPUs (AMD EPYC).", "r²SCAN+rVV10 single point (8 atoms, 192 k-points): 38 s on 4 vCPUs (AMD EPYC).", "Together these used 3.1 vCPU-minutes."]}}